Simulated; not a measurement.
{"formula": "Sc2Se", "space_group": "P6_3/mmc", "property": "Bader charges", "method": {"name": "r²SCAN, with Bader's analysis of the density", "program": "our DFT code", "known_error": "In our tests on over 100 crystals, our DFT code's and VASP's mean charges of an element differed by 0.01 e in the median, and by about 0.3 e at most, in perchlorates, where our DFT code's match a calculation with all the electrons."}, "notes": ["A Bader charge is not an oxidation state: in a salt it's usually smaller, and in an alloy it also counts how the atoms share the space.", "Our own script averages the atoms' charges, and gives any maximum of the density on a bond between two like atoms of a non-metal or metalloid to those atoms.", "Electrons between the atoms, as in an electride, count as an atom's unless the density has a maximum there.", "The remaining notes are on the crystal's structure and ground state.", "r²SCAN can give a metal moments that are too large, or that the real one lacks, and can choose the wrong order."], "caution": "The crystal's structure or ground state is in some doubt; see the notes after the results.", "structure": {"cell": {"a": 3.568, "c": 12.298}, "sites": [["Sc", "4f", "1/3", "2/3", 0.1029], ["Se", "2b", 0, 0, 0.25]], "relaxed_in": "r²SCAN", "starting_structure": "a calculated one from the Alexandria database"}, "values": {"mean_charges_e": {"Sc": 0.74, "Se": -1.48}, "mean_basin_volumes_Å3": {"Sc": 19.9, "Se": 27.9}}, "ground_state": {"method": "r²SCAN", "program": "our DFT code", "energy_above_hull_meV_per_atom": 68, "magnetic_order": "ferromagnetic"}, "notes_on_the_results": {"notes": ["The remaining notes are on the crystal's structure and ground state.", "Another structure of this formula, one built by analogy with a form of Sc₂Te, in space group Pnma, lies 42 meV per atom below the crystal."]}, "run_times": {"this_property": ["Our DFT code, r²SCAN single point with Bader charges (6 atoms, 784 k-points, spin-polarised): 64 s on 4 vCPUs (Intel Xeon)."]}}